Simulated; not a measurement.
{"formula": "SrC2", "space_group": "C2/c", "property": "orbital make-up of the electronic states", "method": {"name": "r²SCAN, with Löwdin's projections of the states", "program": "our DFT code", "known_error": "In our tests on 61 crystals, our DFT code and VASP agreed within 0.05 eV on a centre and 1 point on a share nine times in ten, but another choice of orbitals often changes a share by 10 to 60% of itself, and typically moves a centre by 0.1 eV, or by 0.3 for an early metal's d and 0.7 for a metal's p."}, "notes": ["Our DFT code projects the states on free atoms' orbitals, made orthogonal by Löwdin's method, and our own script averages over energy, so counts and shares are approximate.", "A shell's centre is the mean energy of the middle 80% of its filled states, over all its element's atoms, and its marks are the means around their 10% and 90% points. Its count includes its share of the bonds, so a formally empty shell has one too.", "Energies are from the valence-band top, and states are counted down to −17 eV. A shell may have gaps between its marks, so its centre is a mean and needn't be a level. Weight in a distant band can pull a mark far out, and the centre too.", "The shares of the highest filled and the lowest empty state are means over any states that are degenerate with them. Those within 0.3 eV can differ, since a flatter band nearby can outweigh that state.", "The rest of the states lies in shells that aren't named, such as most elements' outer s, or in no orbital, as between the atoms. Most metals' empty p shells aren't projected on, so their neighbours' counts and shares take in part of that weight.", "The empty d shell of Sr is projected on for the shares, and not for the counts.", "The d shell of Sr is wide enough to take in part of the neighbours' states, so its weight in the filled states can be too high.", "The remaining notes are on the crystal's structure and ground state.", "The gap in r²SCAN is typically 20 to 30% too narrow, by our tests."], "values": {"filled_shells": {"C 2p": {"electrons_per_atom": 3.3, "centre_eV": -1.44, "lower_mark_eV": -7.0, "upper_mark_eV": -0.2}}, "shares_within_0.3_eV_of_the_valence_band_top_percent": {"C 2p": 69, "Sr 4d": 15, "the rest": 16}, "shares_within_0.3_eV_of_the_conduction_band_bottom_percent": {"Sr 4d": 65, "C 2p": 35, "the rest": 1}, "shares_of_the_highest_filled_state_percent": {"C 2p": 67, "Sr 4d": 21, "the rest": 12}, "shares_of_the_lowest_empty_state_percent": {"Sr 4d": 67, "C 2p": 33}}, "structure": {"cell": {"a": 7.04, "b": 4.455, "c": 7.717, "beta": 107.29}, "sites": [["Sr", "4e", 0, 0.1796, 0.25], ["C", "8f", 0.2218, 0.3543, 0.9439]], "relaxed_in": "r²SCAN", "starting_structure": "a calculated one from the Materials Project"}, "ground_state": {"method": "r²SCAN", "program": "our DFT code", "energy_above_hull_meV_per_atom": 0, "magnetic_order": "none"}, "run_times": {"this_property": ["Our DFT code, r²SCAN single point with density of states, 2 runs (6 atoms, 196 k-points, 1,800-point k-mesh for the density of states): 11 s each on 16 vCPUs.", "Of these, the runs added for the analysis of the shells used 2.9 vCPU-minutes.", "Of these, the runs added for the analysis of the band edges used 2.9 vCPU-minutes."]}}